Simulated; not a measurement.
{"material": "amorphous SiO₂/largely crystalline HfO₂ with an oxide layer of 75% La and 25% Mg", "family": "dipole layers between amorphous silica and largely crystalline hafnia", "design": {"dopant": "La", "codopant": "Mg", "share": 25}, "added_cations_1e14_per_cm2": {"La": 5.44, "Mg": 1.81}, "method": "Learned potentials made this structure. NEP89 quenched the two films, and PET-MAD relaxed them, and then, with every mass set to 25 u, melted the middle of the stack at 5000 K, held it at 3200 K for 4.5 ps, cooled it to 1400 K in 9 ps and then to 100 K, and relaxed it. r²SCAN at 500 eV (PAW, Γ point, dipole correction) then relaxed it for up to 12 steps, towards 0.12 eV/Å. Atoms tagged 0 stayed where the potentials put them, and those tagged 2 moved as one body. The undoped stacks' and crystalline oxides' values were calculated beforehand in the DFT code, with the same PAW files. A threshold shift is the vacuum step of a blank, which is the same stack with a layer of HfO₂, less this stack's.", "check_against_measurements": "This method missed its check: for six elements, differences between mean shifts were 0.32 V off, where 0.25 was allowed and predicting no change gives 0.44. That supports a large change's direction, and not its size. The other quantities are unchecked.", "limits": "There is no silicon channel, gate metal or fixed charge, and the layer was put at the interface by hand. The potentials have no explicit long-range electrostatics. PET-MAD's energies favour large dipoles more than r²SCAN's do, so it probably exaggerates differences between layers. The slab's free faces can set its gap. The melt's height is fixed by an assumed volume for each oxide, which the added thickness mostly repeats.", "note": "This is one small glass. Its step scatters from glass to glass by 0.6 to 1.2 V, depending on the layer, so only the mean of many is a prediction. A state's shares are as the DFT code divides it among the atoms, and another division would give other shares.", "zero_of_the_shifts": "The blank only adds HfO₂ to HfO₂, which should shift nothing, yet its vacuum step lies 0.26 ± 0.05 V from that of the stack with no layer, for an unknown cause. So the zero of these shifts is unsure by about that much, and those from the blank were mostly more negative than the measured ones.", "threshold_shift_of_all_cells_V": {"mean": -0.544, "standard_error": 0.069, "cells": 126, "mean_from_the_stack_with_no_layer": -0.279}, "r2SCAN": {"vacuum_step_hafnia_less_silica_eV": -1.667, "slab_gap_eV": 3.483, "highest_filled_state_shares": {"Si": 0.0, "O": 0.94, "Hf": 0.02, "La": 0.03, "Mg": 0.02}, "lowest_empty_state_shares": {"Si": 0.0, "O": 0.39, "Hf": 0.61, "La": 0.0, "Mg": 0.0}, "threshold_shift_V": 0.124, "largest_force_left_eV_per_angstrom": 0.091, "dopants": {"La": {"effective_coordination_number": 5.11, "oxygen_bond_angstrom": 2.407, "share_of_its_oxygens_on_Si": 0.3, "share_of_its_oxygens_on_Hf": 0.61}, "Mg": {"effective_coordination_number": 4.63, "oxygen_bond_angstrom": 1.983, "share_of_its_oxygens_on_Si": 0.2, "share_of_its_oxygens_on_Hf": 0.6}}, "Si_O_Si_bridges": 45, "oxygens_on_one_Si": 6, "O_O_bonds": 0}, "structure_from_the_learned_potentials": {"cell_angstrom": [10.5, 10.5, 29.0], "elements": "Si O Si Si Si O O O O Si O O Si O O O O O Si O O Si O O Si Si O Si O Si O O O O Si O O Si O Si O O O Si Si O Si Si Si O Si O O O Si O O O O O O O O Si O O O O O Si O O Hf O Hf O O O O O O Hf O O O Hf Hf O Hf O O Hf Hf Hf O O Hf O Hf O O Hf Hf Hf O Hf O O O Hf O O Hf Hf Hf O O O O O O Hf O O Hf O O O O O O O O O O Hf O O Hf Hf O O O O La O O La O O La La Mg O La O La Mg O O O O O", "tags": "0000100111000100000111001101100111011011100001101100001110011011110010002212121222122121222221112111211221222211221221211221112222211111121111111111111111111111111", "positions_angstrom": [[8.664, 9.329, 6.151], [10.185, 8.838, 6.09], [7.684, 6.596, 6.004], [7.259, 2.282, 8.43], [7.941, 8.87, 11.487], [2.057, 10.131, 6.072], [5.978, 1.662, 7.636], [2.762, 5.266, 11.13], [4.634, 6.719, 12.332], [2.755, 2.355, 9.023], [9.453, 3.037, 5.157], [3.985, 9.291, 7.547], [4.941, 5.082, 6.177], [10.276, 0.215, 9.424], [10.035, 4.465, 7.406], [1.264, 8.725, 8.136], [8.048, 9.364, 7.671], [1.68, 3.224, 8.203], [7.469, 8.053, 8.471], [3.775, 9.285, 12.388], [3.734, 7.345, 9.708], [2.275, 9.897, 12.13], [6.226, 5.941, 5.661], [8.746, 0.332, 5.541], [5.291, 4.329, 9.054], [4.078, 6.27, 10.928], [8.416, 2.32, 7.315], [9.137, 0.928, 10.382], [4.2, 3.144, 9.262], [5.539, 1.998, 6.09], [4.389, 0.881, 5.82], [0.57, 6.389, 12.141], [0.055, 8.24, 10.361], [7.789, 1.309, 9.579], [3.386, 0.126, 6.862], [2.279, 2.087, 10.493], [0.492, 5.008, 9.843], [2.026, 5.938, 6.025], [8.671, 10.303, 11.441], [5.117, 9.876, 11.596], [6.79, 3.719, 8.989], [6.88, 1.986, 5.168], [7.811, 8.13, 5.403], [4.512, 8.522, 8.848], [0.859, 4.606, 8.32], [9.599, 2.252, 11.156], [9.888, 3.036, 12.57], [1.22, 8.806, 6.514], [1.15, 5.114, 11.324], [5.221, 5.212, 10.388], [9.922, 4.499, 5.777], [8.8, 5.603, 5.382], [1.813, 5.718, 7.626], [5.887, 7.891, 8.33], [0.043, 7.884, 11.934], [0.859, 3.815, 12.241], [5.224, 0.93, 11.943], [4.932, 5.23, 7.781], [3.539, 5.602, 5.559], [2.019, 9.853, 10.515], [10.126, 1.981, 13.77], [0.9, 5.006, 5.261], [4.926, 9.619, 9.999], [0.791, 9.431, 9.535], [7.842, 8.145, 10.035], [8.976, 7.993, 12.444], [4.967, 3.49, 5.866], [1.839, 7.519, 5.772], [1.051, 8.914, 12.759], [8.409, 1.913, 5.744], [7.998, 6.759, 7.619], [3.024, 1.074, 8.105], [6.246, 5.232, 22.317], [7.358, 3.482, 22.026], [4.805, 10.483, 19.62], [10.079, 10.48, 21.829], [5.107, 5.185, 16.333], [7.688, 1.733, 23.84], [2.43, 5.439, 16.32], [4.879, 1.729, 23.792], [10.078, 3.475, 21.825], [3.582, 10.479, 23.416], [8.171, 6.627, 18.745], [2.109, 10.478, 22.024], [7.359, 10.484, 22.027], [2.236, 8.633, 18.563], [0.994, 1.729, 22.306], [5.63, 5.242, 20.071], [0.996, 8.729, 22.308], [2.437, 8.73, 23.838], [2.437, 1.732, 23.832], [8.834, 3.479, 23.414], [0.996, 5.228, 22.307], [9.887, 3.344, 19.624], [8.884, 1.448, 19.258], [0.812, 8.663, 20.22], [6.247, 8.733, 22.315], [7.831, 5.317, 16.07], [9.852, 7.107, 19.691], [8.179, 3.876, 18.754], [4.83, 10.482, 21.832], [4.825, 7.125, 19.771], [1.689, 5.265, 18.104], [8.833, 10.482, 23.415], [7.69, 5.23, 23.843], [3.635, 3.779, 15.687], [10.131, 1.73, 23.785], [4.88, 5.231, 23.791], [2.108, 6.979, 22.025], [6.243, 1.732, 22.316], [6.373, 10.474, 18.163], [3.601, 10.112, 17.94], [3.582, 6.978, 23.417], [3.58, 3.479, 23.416], [10.158, 10.481, 19.738], [10.076, 6.978, 21.825], [4.88, 8.729, 23.788], [3.597, 8.803, 20.064], [2.437, 5.229, 23.837], [2.468, 8.261, 16.557], [6.079, 1.735, 20.172], [8.836, 6.98, 23.416], [7.69, 8.736, 23.842], [0.727, 1.753, 20.154], [4.669, 3.299, 19.705], [3.072, 3.923, 18.624], [4.829, 6.98, 21.832], [10.132, 5.228, 23.782], [4.829, 3.48, 21.833], [2.109, 3.481, 22.02], [10.132, 8.725, 23.784], [8.817, 8.956, 19.637], [8.104, 2.102, 16.436], [6.124, 8.699, 20.158], [1.715, 3.018, 15.536], [7.382, 8.606, 18.225], [0.399, 5.244, 20.06], [7.358, 6.983, 22.032], [7.251, 1.906, 18.135], [6.814, 5.234, 17.698], [0.56, 7.127, 18.082], [0.761, 10.105, 18.104], [5.806, 7.206, 17.951], [1.592, 0.084, 15.594], [0.214, 8.864, 15.965], [4.024, 1.871, 16.197], [3.159, 6.694, 18.688], [5.877, 6.115, 14.155], [5.815, 3.353, 18.055], [3.587, 1.585, 19.652], [3.792, 2.691, 12.011], [3.901, 9.903, 15.526], [3.942, 6.81, 16.606], [8.872, 4.102, 13.199], [2.134, 1.66, 17.664], [6.456, 9.025, 12.118], [9.437, 3.637, 15.528], [1.34, 1.524, 14.368], [2.345, 0.813, 12.89], [4.918, 7.828, 15.195], [8.611, 8.925, 16.772], [0.374, 3.653, 17.912], [4.299, 4.083, 13.884]]}, "structure_after_r2SCAN": {"cell_angstrom": [10.5, 10.5, 29.0], "elements": "Si O Si Si Si O O O O Si O O Si O O O O O Si O O Si O O Si Si O Si O Si O O O O Si O O Si O Si O O O Si Si O Si Si Si O Si O O O Si O O O O O O O O Si O O O O O Si O O Hf O Hf O O O O O O Hf O O O Hf Hf O Hf O O Hf Hf Hf O O Hf O Hf O O Hf Hf Hf O Hf O O O Hf O O Hf Hf Hf O O O O O O Hf O O Hf O O O O O O O O O O Hf O O Hf Hf O O O O La O O La O O La La Mg O La O La Mg O O O O O", "tags": "0000100111000100000111001101100111011011100001101100001110011011110010002212121222122121222221112111211221222211221221211221112222211111121111111111111111111111111", "positions_angstrom": [[8.664, 9.329, 6.151], [10.185, 8.838, 6.09], [7.684, 6.596, 6.004], [7.259, 2.282, 8.43], [7.961, 8.866, 11.479], [2.057, 10.131, 6.072], [5.978, 1.662, 7.636], [2.726, 5.237, 11.059], [4.543, 6.749, 12.26], [2.755, 2.355, 9.02], [9.453, 3.037, 5.157], [3.985, 9.291, 7.547], [4.941, 5.082, 6.177], [10.256, 0.195, 9.374], [10.035, 4.465, 7.406], [1.264, 8.725, 8.136], [8.048, 9.364, 7.671], [1.68, 3.224, 8.203], [7.469, 8.053, 8.471], [3.776, 9.27, 12.356], [3.7, 7.337, 9.656], [2.286, 9.886, 12.072], [6.226, 5.941, 5.661], [8.746, 0.332, 5.541], [5.292, 4.32, 9.045], [4.025, 6.254, 10.868], [8.416, 2.32, 7.315], [9.109, 0.908, 10.318], [4.209, 3.129, 9.232], [5.539, 1.998, 6.09], [4.389, 0.881, 5.82], [0.583, 6.382, 12.133], [0.059, 8.225, 10.336], [7.732, 1.244, 9.545], [3.386, 0.126, 6.862], [2.292, 2.082, 10.493], [0.446, 5.023, 9.823], [2.026, 5.938, 6.025], [8.685, 10.306, 11.422], [5.142, 9.838, 11.596], [6.796, 3.716, 9.0], [6.88, 1.986, 5.168], [7.811, 8.13, 5.403], [4.512, 8.522, 8.848], [0.859, 4.606, 8.32], [9.562, 2.292, 10.982], [9.786, 3.057, 12.41], [1.22, 8.806, 6.514], [1.123, 5.1, 11.293], [5.196, 5.206, 10.374], [9.922, 4.499, 5.777], [8.8, 5.603, 5.382], [1.813, 5.718, 7.626], [5.887, 7.891, 8.33], [0.064, 7.874, 11.903], [0.778, 3.805, 12.187], [5.273, 0.883, 11.949], [4.932, 5.23, 7.781], [3.539, 5.602, 5.559], [2.021, 9.858, 10.469], [9.947, 1.957, 13.58], [0.9, 5.006, 5.261], [4.934, 9.605, 10.0], [0.778, 9.427, 9.515], [7.863, 8.138, 10.03], [9.012, 8.012, 12.443], [4.967, 3.49, 5.866], [1.839, 7.519, 5.772], [1.073, 8.908, 12.711], [8.409, 1.913, 5.744], [7.998, 6.759, 7.619], [3.024, 1.074, 8.105], [5.859, 5.112, 22.076], [6.971, 3.362, 21.786], [4.43, 10.367, 19.383], [9.692, 10.36, 21.588], [4.757, 5.149, 16.235], [7.301, 1.613, 23.6], [2.088, 5.386, 16.082], [4.492, 1.609, 23.552], [9.691, 3.355, 21.584], [3.195, 10.359, 23.175], [7.81, 6.5, 18.538], [1.723, 10.358, 21.783], [6.972, 10.364, 21.786], [1.854, 8.529, 18.327], [0.607, 1.609, 22.065], [5.264, 5.119, 19.82], [0.609, 8.609, 22.068], [2.051, 8.61, 23.598], [2.05, 1.612, 23.591], [8.447, 3.359, 23.173], [0.609, 5.108, 22.066], [9.518, 3.225, 19.4], [8.511, 1.33, 19.036], [0.44, 8.547, 19.985], [5.86, 8.613, 22.074], [7.45, 5.161, 15.888], [9.497, 6.989, 19.447], [7.794, 3.742, 18.563], [4.443, 10.362, 21.592], [4.449, 7.023, 19.538], [1.331, 5.159, 17.835], [8.446, 10.362, 23.175], [7.303, 5.11, 23.602], [3.361, 3.694, 15.609], [9.745, 1.61, 23.544], [4.493, 5.111, 23.551], [1.721, 6.859, 21.784], [5.857, 1.612, 22.075], [6.008, 10.351, 17.922], [3.208, 10.018, 17.739], [3.195, 6.858, 23.176], [3.193, 3.359, 23.175], [9.772, 10.362, 19.505], [9.69, 6.858, 21.584], [4.493, 8.609, 23.548], [3.224, 8.69, 19.83], [2.05, 5.109, 23.597], [2.095, 8.18, 16.327], [5.709, 1.624, 19.931], [8.449, 6.86, 23.176], [7.303, 8.616, 23.602], [0.355, 1.635, 19.911], [4.31, 3.178, 19.452], [2.758, 3.806, 18.278], [4.442, 6.86, 21.591], [9.745, 5.107, 23.541], [4.442, 3.36, 21.592], [1.722, 3.361, 21.78], [9.745, 8.605, 23.544], [8.453, 8.84, 19.37], [7.802, 1.929, 16.231], [5.747, 8.596, 19.939], [1.429, 2.966, 15.437], [7.014, 8.491, 17.979], [0.042, 5.121, 19.836], [6.971, 6.863, 21.791], [6.894, 1.769, 17.9], [6.461, 5.117, 17.555], [0.19, 6.996, 17.842], [0.361, 9.987, 17.872], [5.454, 7.103, 17.767], [1.243, 0.066, 15.416], [-0.137, 8.842, 15.68], [3.713, 1.752, 15.979], [2.77, 6.583, 18.479], [5.648, 6.074, 14.149], [5.453, 3.213, 17.799], [3.222, 1.485, 19.443], [3.873, 2.659, 11.96], [3.594, 9.862, 15.318], [3.56, 6.761, 16.405], [8.742, 4.107, 13.016], [1.743, 1.546, 17.46], [6.476, 8.987, 12.108], [9.121, 3.503, 15.337], [1.168, 1.52, 14.187], [2.356, 0.776, 12.874], [4.661, 7.813, 15.132], [8.216, 8.746, 16.504], [-0.01, 3.555, 17.691], [4.101, 4.014, 13.83]]}, "run_times": ["melt and quench of 2 cells with the learned potential PET-MAD, 64 runs (163 atoms): 2,056 to 5,463 s each on 4 vCPUs (AMD EPYC, Intel Xeon).", "r²SCAN relaxation, 126 runs (163 atoms): 130 to 1,142 s each on 16 vCPUs (AMD EPYC, Intel Xeon).", "HSE06 single point, 4 runs (163 atoms): 418 to 1,018 s each on 16 vCPUs (AMD EPYC, Intel Xeon)."]}